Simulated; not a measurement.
{"formula": "RhBr3", "space_group": "C2/m", "property": "band gap under pressure", "method": {"name": "r²SCAN+rVV10, from cells of slightly less and more volume with the shape and atoms relaxed, at 0 K", "program": "dft", "known_error": "In our tests of r²SCAN on nine mostly stiff crystals without moments, the gap's dE/d ln V was on average 1.0 eV from the measured one and its dE/dP 7 meV per GPa, though a soft crystal's error per GPa can be many times that."}, "notes": ["Its molecules, chains or layers are only weakly bound to one another, so the modulus, and any slope per GPa, is rough.", "The remaining notes are on the crystal's structure and ground state.", "In our tests on compounds of Rh, Ir, Pd, Pt or Au with oxygen or a halogen, the gap in r²SCAN+rVV10 was typically 30 to 50% narrower than HSE06's, which may itself be too wide."], "caution": "Some of these results are doubtful; see the notes after them.", "structure": {"cell": {"a": 6.297, "b": 10.908, "c": 6.337, "beta": 108.15}, "sites": [["Rh", "4g", 0, 0.1666, 0], ["Br", "4i", 0.2235, 0, 0.2348], ["Br", "8j", 0.2472, 0.3254, 0.2325]], "relaxed_in": "r²SCAN+rVV10", "starting_structure": "a calculated one from the Materials Project"}, "values": {"gap_slope_with_pressure_meV_per_GPa": -26.2, "gap_slope_with_log_volume_eV": 0.59, "least_direct_gap_slope_with_log_volume_eV": 1.99, "hydrostatic_bulk_modulus_GPa": 22.7}, "ground_state": {"method": "r²SCAN+rVV10", "program": "dft", "energy_above_hull_meV_per_atom": 0, "band_gap_eV": 1.42, "magnetic_order": "none"}, "notes_on_the_results": {"notes": ["With 2% less and more volume (steps of 0.02 in ln V), and the shape and atoms relaxed, the pressure changes by +0.50 and −0.41 GPa, which is a bulk modulus of 22.7 GPa. Each 1% of volume changes a by 0.17%, b by 0.16% and c by 0.60%, and the angles too.", "The r²SCAN+rVV10 gap changes by −12 meV when squeezed and by +12 meV when stretched, so dE/d ln V is 0.59 eV and dE/dP is −26.2 meV per GPa.", "The least direct gap changes by −41 meV when squeezed and by +39 meV when stretched, so its dE/d ln V is 1.99 eV and its dE/dP is −88.0 meV per GPa.", "A slope of under 1 eV in the volume is within the method's error, so even its sign is unsure."]}, "run_times": {"this_property": ["r²SCAN+rVV10 relaxation in a fixed cell, 7 runs (8 atoms, 192 k-points): from 7 s (1 step) to 16 s (4 steps) on 16 vCPUs (AMD EPYC), summing to 78 s.", "r²SCAN+rVV10 single point with band energies, 3 runs (8 atoms, 45 k-points): from 10 s (bands at 50 k-points) to 11 s (bands at 60 k-points) on 4 vCPUs (AMD EPYC), summing to 32 s.", "Together these used 23 vCPU-minutes."]}}